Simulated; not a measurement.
{"formula": "AcZrAsO2", "space_group": "Cmcm", "property": "band gap", "method": {"name": "HSE06, without phonons or spin–orbit coupling, but for the values that name the coupling", "program": "dft", "known_error": "In our tests HSE06 closed several narrow gaps, of up to 0.3 eV, and an optical one of 0.75 eV. A zero can also be false where the real crystal has a lower symmetry."}, "notes": ["The calculation keeps the crystal's symmetry, so it could miss a gap that needs orbitals or charges to order, or atoms to pair.", "The change that spin–orbit coupling makes to the gap is from HSE06 made self-consistent with it.", "A gap that the coupling opens usually lies between inverted bands.", "The remaining notes are on the crystal's structure and ground state.", "The ground state's two gaps alone don't show whether spin–orbit coupling has inverted the bands."], "caution": "The crystal's structure or ground state is in some doubt; see the notes after the results.", "structure": {"cell": {"a": 3.956, "b": 12.41, "c": 7.466}, "sites": [["Ac", "4c", 0, 0.272, 0.25], ["Zr", "4a", 0, 0, 0], ["As", "4c", 0, 0.5407, 0.25], ["O", "8f", 0, 0.1613, 0.552]], "relaxed_in": "r²SCAN", "starting_structure": "a calculated one from the Alexandria database"}, "values": {"band_gap_eV": 0.0, "band_gap_with_spin_orbit_eV": 0.16}, "ground_state": {"method": "r²SCAN", "program": "dft", "energy_above_hull_meV_per_atom": 28, "band_gap_eV": 0.0, "band_gap_with_spin_orbit_eV": 0.08, "magnetic_order": "none"}, "notes_on_the_results": {"notes": ["The valence and conduction bands overlap, by at least 0.04 eV.", "The remaining notes are on the crystal's structure and ground state.", "The ground state's bands, in r²SCAN, touch or overlap only slightly, and that functional can close a real gap."]}, "run_times": {"this_property": ["HSE06 single point with band energies (10 atoms, 96 k-points, bands at 4 k-points): 28 s on 16 vCPUs (AMD EPYC).", "HSE06+SOC single point with band energies, 5 runs (10 atoms, 96 k-points): from 2.4 h (bands at 13 k-points) to 2.9 h (bands at 12 k-points) on 32 vCPUs (AMD EPYC), summing to 13 h.", "Together these used 424 vCPU-hours."]}}